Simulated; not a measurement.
{"material": "amorphous Ti₀.₇Mg₀.₃O₁.₇ on In₂AsP", "family": "amorphous insulators on silicon, germanium and other cubic channels", "design": {"channel": "In2AsP", "host": "Ti", "guest": "Mg", "share": 0.3, "nitrogen": 0}, "what": "one periodic stack of amorphous Ti₀.₇Mg₀.₃O₁.₇ and In₂AsP(001), with two interfaces", "formula": "In48Mg17Ti40As20O109P20", "method": "A stack is periodic, with two abrupt interfaces on In₂AsP(001), and has no native oxide, interlayer, hydrogen or fixed charge. Both of the channel's faces end in In. The insulator has just enough extra anions to take the electrons of the faces' cut bonds. The channel is an unstrained, ordered cell of eight atoms, and not a random alloy. The insulator was melted and quenched between the faces by the learned potential PET-MAD, with every mass set to 25 u, under restraints that keep the channel whole, its back bonds free of anions, the anions apart and the film unpolarised. Then r²SCAN relaxed it for up to about eight steps at one k-point, with the channel's inner planes held, and lined up the two sides by the potentials at their atoms. The insulator's edges are medians over 6 cells of the glass alone, which PET-MAD quenched and r²SCAN relaxed. They are from PBE0 with 1/ε∞ of exact exchange, in one snapshot of PET-MAD's zero-point and 300 K vibrations. The channel's edges are HSE06's at r²SCAN's lattice, with the valence edge raised as spin–orbit coupling raises r²SCAN's. The code is our DFT code, but for the channel's lattice and spin–orbit shift and the glass's ε∞, which are VASP's.", "check_against_measurements": {"summary": "This method failed its check, against internal photoemission from one group on 12 channels and photoemission from seven groups on silicon. Between channels, a change in the insulator's conduction edge over the channel's valence edge was 0.68 eV off (root mean square), where 0.5 was allowed and predicting no change gives 0.70. A change of insulator was 0.69 eV off for electrons, against 0.64, and 0.87 for holes, against 0.92. Without silica, both were about twice as far off as predicting no change. Against internal photoemission, the conduction edges of insulators other than silica lay 0.5 eV too low on silicon, on average, and 0.5 eV too high on germanium. Barriers for holes were 0.7 eV too high on average, and Al₂O₃'s and HfO₂'s on silicon 0.9 to 2.3 eV too high. Nine of the alloy channels weren't compared, SiGe among them. The channel's gap, which the barrier for electrons subtracts, is unchecked, as are the density, the permittivity and the bonds.", "properties": {}}, "caveats": ["The potential feels no long-range field, and it sets where the ions near the interface end up, and so the interface's dipole. Melting eight pairs again in r²SCAN moved their mean barriers by up to 0.7 eV, and the standard errors leave that out.", "A stack has a gap if r²SCAN gives it over 0.3 eV at its one k-point. The others are averaged in, and the mean is unsound if they are the majority.", "By our own rule, a cell is partly crystallised if its cations' strongest Bragg peak is over half a perfect crystal's. Glassy ones have 0.15 to 0.4 of it, and some lie between.", "The hybrid's gaps of these glasses can miss those of real films by about 2 eV either way. Silica's is 9.9 eV against a measured 8.9 (Afanas'ev and Stesmans, 2000)."], "this_stack": {"electron_barrier_ev": 2.062, "hole_barrier_ev": 2.173, "r2scan_gap_at_one_k_point_ev": 1.548}, "mean_of_all_stacks": {"electron_barrier_ev": 2.041, "hole_barrier_ev": 2.195, "percent_with_a_gap": 100.0}, "partly_crystallised": false, "strongest_bragg_peak_of_the_cations": 0.172, "mean_atom_of_the_channel_faces": {"bonds_to_insulator_anions": 2.688, "bonds_to_insulator_cations": 0.625, "bonds_along_the_face": 0.0, "share_with_under_four_bonds": 0.0}, "largest_force_left_ev_angstrom": 0.446, "quench_ps": 14.4, "structure_from_learned_potential": {"lattice_angstrom": [[12.012, 0.0, 0.0], [0.0, 12.012, 0.0], [0.0, 0.0, 31.983]], "sites_fractional": [["In", 0.9901, 0.0312, 0.4633], ["In", 0.2556, 0.2499, 0.4607], ["In", 0.0176, 0.487, 0.4591], ["In", 0.196, 0.7711, 0.4793], ["In", 0.5231, 0.9986, 0.4706], ["In", 0.7014, 0.2566, 0.4795], ["In", 0.471, 0.4974, 0.4678], ["In", 0.7646, 0.7792, 0.475], ["P", 0.1305, 0.3669, 0.4142], ["As", 0.3878, 0.1164, 0.4218], ["P", 0.109, 0.8879, 0.4224], ["As", 0.3573, 0.6503, 0.4285], ["P", 0.6158, 0.3861, 0.4247], ["As", 0.8515, 0.1509, 0.4227], ["P", 0.6286, 0.8685, 0.4206], ["As", 0.8719, 0.6279, 0.425], ["In", 0.9967, 0.2435, 0.3733], ["In", 0.2464, 0.9993, 0.376], ["In", 0.0008, 0.7481, 0.3755], ["In", 0.2543, 0.5106, 0.376], ["In", 0.507, 0.2524, 0.3752], ["In", 0.7475, 0.0027, 0.3759], ["In", 0.4999, 0.7459, 0.3764], ["In", 0.7451, 0.5022, 0.3767], ["P", 0.125, 0.125, 0.3286], ["As", 0.375, 0.375, 0.3286], ["P", 0.125, 0.625, 0.3286], ["As", 0.375, 0.875, 0.3286], ["P", 0.625, 0.125, 0.3286], ["As", 0.875, 0.375, 0.3286], ["P", 0.625, 0.625, 0.3286], ["As", 0.875, 0.875, 0.3286], ["In", 0.004, 0.0, 0.2817], ["In", 0.246, 0.25, 0.2817], ["In", 0.004, 0.5, 0.2817], ["In", 0.246, 0.75, 0.2817], ["In", 0.504, 0.0, 0.2817], ["In", 0.746, 0.25, 0.2817], ["In", 0.504, 0.5, 0.2817], ["In", 0.746, 0.75, 0.2817], ["P", 0.125, 0.375, 0.2347], ["As", 0.375, 0.125, 0.2347], ["P", 0.125, 0.875, 0.2347], ["As", 0.375, 0.625, 0.2347], ["P", 0.625, 0.375, 0.2347], ["As", 0.875, 0.125, 0.2347], ["P", 0.625, 0.875, 0.2347], ["As", 0.875, 0.625, 0.2347], ["In", 0.004, 0.25, 0.1878], ["In", 0.246, 0.0, 0.1878], ["In", 0.004, 0.75, 0.1878], ["In", 0.246, 0.5, 0.1878], ["In", 0.504, 0.25, 0.1878], ["In", 0.746, 0.0, 0.1878], ["In", 0.504, 0.75, 0.1878], ["In", 0.746, 0.5, 0.1878], ["P", 0.125, 0.125, 0.1408], ["As", 0.375, 0.375, 0.1408], ["P", 0.125, 0.625, 0.1408], ["As", 0.375, 0.875, 0.1408], ["P", 0.625, 0.125, 0.1408], ["As", 0.875, 0.375, 0.1408], ["P", 0.625, 0.625, 0.1408], ["As", 0.875, 0.875, 0.1408], ["In", 0.0035, 0.9998, 0.0964], ["In", 0.2496, 0.2502, 0.0948], ["In", 0.0009, 0.5049, 0.0929], ["In", 0.2564, 0.7382, 0.093], ["In", 0.506, 0.998, 0.0975], ["In", 0.7471, 0.2487, 0.0929], ["In", 0.5019, 0.5047, 0.0907], ["In", 0.7537, 0.7393, 0.0942], ["P", 0.1382, 0.3873, 0.0481], ["As", 0.3795, 0.1189, 0.0505], ["P", 0.1222, 0.8691, 0.0548], ["As", 0.3885, 0.6347, 0.0383], ["P", 0.6252, 0.3721, 0.0456], ["As", 0.878, 0.1169, 0.0462], ["P", 0.6345, 0.8784, 0.054], ["As", 0.869, 0.6173, 0.0399], ["In", 0.0287, 0.2426, 0.0105], ["In", 0.2496, 0.9821, 0.0096], ["In", 0.003, 0.7622, 0.003], ["In", 0.2251, 0.5321, 0.9956], ["In", 0.5027, 0.2376, 0.0009], ["In", 0.7247, 0.0102, 0.0014], ["In", 0.5306, 0.7924, 0.9945], ["In", 0.7645, 0.4548, 0.9925], ["Ti", 0.5683, 0.4004, 0.5633], ["O", 0.0227, 0.8966, 0.6022], ["O", 0.6939, 0.3983, 0.8291], ["O", 0.4196, 0.3132, 0.578], ["Mg", 0.0746, 0.9997, 0.9352], ["O", 0.241, 0.2486, 0.7915], ["O", 0.5881, 0.6051, 0.8717], ["O", 0.0463, 0.7984, 0.5281], ["Ti", 0.7756, 0.0867, 0.6127], ["O", 0.7032, 0.6822, 0.6959], ["O", 0.2649, 0.9528, 0.7557], ["O", 0.1423, 0.6716, 0.8052], ["O", 0.6424, 0.6703, 0.7812], ["Mg", 0.6634, 0.7529, 0.6398], ["O", 0.8912, 0.8377, 0.7086], ["Ti", 0.9226, 0.8256, 0.8952], ["Ti", 0.1376, 0.3727, 0.6026], ["O", 0.9382, 0.6551, 0.766], ["O", 0.8621, 0.5604, 0.8398], ["O", 0.4558, 0.5086, 0.5374], ["O", 0.6179, 0.1472, 0.8091], ["Mg", 0.8757, 0.8481, 0.7739], ["O", 0.4447, 0.0414, 0.5285], ["O", 0.1392, 0.1113, 0.9837], ["O", 0.4617, 0.1232, 0.6284], ["O", 0.5548, 0.6841, 0.9447], ["O", 0.0909, 0.1251, 0.7393], ["O", 0.0855, 0.3733, 0.7301], ["O", 0.6434, 0.1428, 0.9732], ["Ti", 0.5091, 0.983, 0.639], ["O", 0.9602, 0.8579, 0.9508], ["O", 0.8368, 0.2952, 0.5166], ["Ti", 0.9721, 0.901, 0.6573], ["Ti", 0.7445, 0.52, 0.7016], ["O", 0.4099, 0.4976, 0.9242], ["O", 0.4382, 0.8968, 0.6001], ["Ti", 0.582, 0.6806, 0.73], ["O", 0.4015, 0.8994, 0.9774], ["O", 0.1951, 0.8995, 0.9503], ["O", 0.0076, 0.0481, 0.5331], ["O", 0.6384, 0.864, 0.5172], ["O", 0.109, 0.6221, 0.4889], ["O", 0.7714, 0.7631, 0.9046], ["O", 0.3438, 0.3887, 0.4829], ["Ti", 0.4741, 0.4806, 0.6692], ["Mg", 0.4138, 0.339, 0.9134], ["O", 0.4774, 0.318, 0.7837], ["Ti", 0.1248, 0.4033, 0.8957], ["O", 0.2166, 0.3006, 0.6393], ["O", 0.3555, 0.5992, 0.8498], ["Ti", 0.9194, 0.2748, 0.9263], ["O", 0.0146, 0.7337, 0.6547], ["O", 0.4999, 0.3249, 0.6744], ["Ti", 0.4136, 0.9435, 0.7444], ["O", 0.5294, 0.4903, 0.6158], ["Mg", 0.1749, 0.4575, 0.6853], ["Ti", 0.9586, 0.915, 0.549], ["Ti", 0.2382, 0.5583, 0.8187], ["O", 0.684, 0.4866, 0.546], ["O", 0.8373, 0.6825, 0.5285], ["O", 0.6697, 0.0855, 0.492], ["Mg", 0.8041, 0.4336, 0.8758], ["Mg", 0.156, 0.6753, 0.9207], ["O", 0.2391, 0.261, 0.5323], ["O", 0.7963, 0.477, 0.7501], ["O", 0.5718, 0.2916, 0.5224], ["O", 0.6915, 0.1364, 0.6613], ["O", 0.3076, 0.2334, 0.7172], ["O", 0.6025, 0.0682, 0.8923], ["O", 0.2261, 0.0436, 0.5646], ["Ti", 0.9395, 0.5742, 0.6283], ["O", 0.5286, 0.2742, 0.8741], ["Ti", 0.4391, 0.6166, 0.8978], ["O", 0.5694, 0.5282, 0.714], ["O", 0.8484, 0.0982, 0.8224], ["O", 0.0445, 0.2755, 0.5692], ["Ti", 0.3887, 0.2018, 0.7718], ["Mg", 0.4818, 0.6281, 0.5882], ["O", 0.5588, 0.3209, 0.9475], ["Ti", 0.329, 0.8738, 0.928], ["O", 0.0304, 0.9364, 0.8782], ["O", 0.5123, 0.8119, 0.7393], ["O", 0.8129, 0.6651, 0.6199], ["O", 0.63, 0.2903, 0.6], ["O", 0.4597, 0.0862, 0.7422], ["O", 0.0003, 0.9565, 0.7751], ["O", 0.3232, 0.7249, 0.9171], ["O", 0.6457, 0.0605, 0.5787], ["O", 0.6301, 0.6915, 0.5805], ["O", 0.6558, 0.9027, 0.9567], ["O", 0.1045, 0.5894, 0.7144], ["O", 0.228, 0.4639, 0.572], ["Ti", 0.1379, 0.1481, 0.5399], ["O", 0.1336, 0.1327, 0.4822], ["Ti", 0.7144, 0.9813, 0.5322], ["Mg", 0.9683, 0.4903, 0.7393], ["Mg", 0.3642, 0.2395, 0.6554], ["O", 0.8989, 0.563, 0.6872], ["O", 0.3522, 0.2385, 0.9596], ["Mg", 0.2207, 0.1664, 0.8461], ["O", 0.8249, 0.9627, 0.8867], ["O", 0.0876, 0.9608, 0.6825], ["O", 0.2833, 0.5505, 0.7655], ["O", 0.3888, 0.9554, 0.8852], ["O", 0.8841, 0.3279, 0.9789], ["O", 0.203, 0.0918, 0.9033], ["Ti", 0.1709, 0.2514, 0.741], ["Ti", 0.2151, 0.2005, 0.9394], ["O", 0.8975, 0.7897, 0.8313], ["O", 0.0336, 0.6303, 0.5837], ["O", 0.0992, 0.7934, 0.7355], ["O", 0.7273, 0.3934, 0.6718], ["Ti", 0.2036, 0.6725, 0.7431], ["O", 0.8229, 0.9602, 0.5759], ["Ti", 0.9947, 0.6335, 0.5296], ["O", 0.3316, 0.4905, 0.6735], ["O", 0.7236, 0.917, 0.7765], ["Mg", 0.7302, 0.5431, 0.802], ["O", 0.1306, 0.6689, 0.9808], ["O", 0.5974, 0.8743, 0.8591], ["Ti", 0.6834, 0.9265, 0.9001], ["O", 0.3072, 0.8406, 0.5213], ["O", 0.8061, 0.1055, 0.7414], ["Ti", 0.8957, 0.3327, 0.5635], ["O", 0.7524, 0.5184, 0.9313], ["O", 0.0618, 0.4639, 0.6382], ["Ti", 0.3661, 0.7816, 0.6586], ["Ti", 0.6333, 0.2126, 0.9191], ["Mg", 0.5985, 0.8251, 0.7999], ["O", 0.0216, 0.6994, 0.8853], ["Ti", 0.1164, 0.9579, 0.7397], ["Mg", 0.5173, 0.1704, 0.5671], ["Ti", 0.9566, 0.0632, 0.8635], ["O", 0.9683, 0.4824, 0.5218], ["O", 0.9606, 0.3826, 0.89], ["O", 0.2694, 0.7559, 0.6187], ["O", 0.6421, 0.9159, 0.6564], ["O", 0.4108, 0.9294, 0.6805], ["O", 0.1759, 0.5083, 0.9298], ["O", 0.3856, 0.1256, 0.8263], ["Ti", 0.9704, 0.6617, 0.8281], ["O", 0.3064, 0.7333, 0.7085], ["O", 0.2444, 0.3036, 0.8895], ["Ti", 0.347, 0.9503, 0.5552], ["O", 0.1349, 0.4666, 0.8438], ["O", 0.843, 0.2114, 0.5964], ["O", 0.8651, 0.4723, 0.5942], ["Ti", 0.5869, 0.294, 0.823], ["O", 0.0555, 0.142, 0.8332], ["Mg", 0.1162, 0.7601, 0.6042], ["Ti", 0.7351, 0.0658, 0.7876], ["Ti", 0.4829, 0.0171, 0.8488], ["Ti", 0.3332, 0.3891, 0.5426], ["Ti", 0.7501, 0.6098, 0.5693], ["Ti", 0.9797, 0.7103, 0.7117], ["Ti", 0.638, 0.2793, 0.6547], ["Mg", 0.9625, 0.1162, 0.7765], ["O", 0.9578, 0.1267, 0.9175], ["O", 0.8666, 0.0105, 0.6529], ["O", 0.7701, 0.2738, 0.9054], ["O", 0.8543, 0.9194, 0.4987], ["O", 0.4714, 0.9336, 0.8006], ["O", 0.4885, 0.6929, 0.6505], ["Mg", 0.7496, 0.9999, 0.6963], ["O", 0.0848, 0.2954, 0.9447], ["Ti", 0.6778, 0.6452, 0.9133]]}, "structure_after_r2scan": {"lattice_angstrom": [[12.012, 0.0, 0.0], [0.0, 12.012, 0.0], [0.0, 0.0, 31.983]], "sites_fractional": [["In", 0.985, 0.0263, 0.4662], ["In", 0.251, 0.2445, 0.4633], ["In", 0.0165, 0.4932, 0.4573], ["In", 0.1885, 0.7675, 0.4787], ["In", 0.5225, 0.9943, 0.4701], ["In", 0.7028, 0.2553, 0.4827], ["In", 0.4635, 0.4943, 0.4716], ["In", 0.7658, 0.7815, 0.4733], ["P", 0.1308, 0.3658, 0.4156], ["As", 0.3852, 0.1158, 0.4228], ["P", 0.1062, 0.8889, 0.4223], ["As", 0.3563, 0.6483, 0.4295], ["P", 0.6135, 0.3858, 0.4278], ["As", 0.8518, 0.1518, 0.4243], ["P", 0.6288, 0.8691, 0.4191], ["As", 0.8698, 0.6298, 0.4234], ["In", 0.9967, 0.2431, 0.3744], ["In", 0.2457, 0.9992, 0.3765], ["In", 0.0014, 0.7494, 0.3753], ["In", 0.2545, 0.5093, 0.3768], ["In", 0.506, 0.252, 0.3767], ["In", 0.7494, 0.0054, 0.3763], ["In", 0.4983, 0.7435, 0.3767], ["In", 0.7418, 0.4995, 0.3773], ["P", 0.125, 0.125, 0.3286], ["As", 0.375, 0.375, 0.3286], ["P", 0.125, 0.625, 0.3286], ["As", 0.375, 0.875, 0.3286], ["P", 0.625, 0.125, 0.3286], ["As", 0.875, 0.375, 0.3286], ["P", 0.625, 0.625, 0.3286], ["As", 0.875, 0.875, 0.3286], ["In", 0.004, 0.0, 0.2817], ["In", 0.246, 0.25, 0.2817], ["In", 0.004, 0.5, 0.2817], ["In", 0.246, 0.75, 0.2817], ["In", 0.504, 0.0, 0.2817], ["In", 0.746, 0.25, 0.2817], ["In", 0.504, 0.5, 0.2817], ["In", 0.746, 0.75, 0.2817], ["P", 0.125, 0.375, 0.2347], ["As", 0.375, 0.125, 0.2347], ["P", 0.125, 0.875, 0.2347], ["As", 0.375, 0.625, 0.2347], ["P", 0.625, 0.375, 0.2347], ["As", 0.875, 0.125, 0.2347], ["P", 0.625, 0.875, 0.2347], ["As", 0.875, 0.625, 0.2347], ["In", 0.004, 0.25, 0.1878], ["In", 0.246, 0.0, 0.1878], ["In", 0.004, 0.75, 0.1878], ["In", 0.246, 0.5, 0.1878], ["In", 0.504, 0.25, 0.1878], ["In", 0.746, 0.0, 0.1878], ["In", 0.504, 0.75, 0.1878], ["In", 0.746, 0.5, 0.1878], ["P", 0.125, 0.125, 0.1408], ["As", 0.375, 0.375, 0.1408], ["P", 0.125, 0.625, 0.1408], ["As", 0.375, 0.875, 0.1408], ["P", 0.625, 0.125, 0.1408], ["As", 0.875, 0.375, 0.1408], ["P", 0.625, 0.625, 0.1408], ["As", 0.875, 0.875, 0.1408], ["In", 0.0005, 0.0019, 0.0949], ["In", 0.2471, 0.2518, 0.0934], ["In", 0.0048, 0.5014, 0.0913], ["In", 0.2555, 0.7397, 0.0931], ["In", 0.5025, 0.0014, 0.0967], ["In", 0.7465, 0.2478, 0.0923], ["In", 0.5007, 0.5059, 0.0912], ["In", 0.7542, 0.7398, 0.094], ["P", 0.1425, 0.3886, 0.0434], ["As", 0.3731, 0.1177, 0.048], ["P", 0.1213, 0.8688, 0.0532], ["As", 0.3858, 0.6344, 0.0392], ["P", 0.6191, 0.3708, 0.0457], ["As", 0.8729, 0.1161, 0.043], ["P", 0.6308, 0.8777, 0.054], ["As", 0.8676, 0.6142, 0.0394], ["In", 0.0242, 0.2443, 0.0081], ["In", 0.2456, 0.9799, 0.006], ["In", 0.0097, 0.7514, 0.0027], ["In", 0.2395, 0.5294, 0.9873], ["In", 0.4873, 0.2478, 0.9997], ["In", 0.7094, 0.0116, 0.0005], ["In", 0.5233, 0.787, 0.9959], ["In", 0.7572, 0.4551, 0.9937], ["Ti", 0.5698, 0.3961, 0.567], ["O", 0.0111, 0.8671, 0.6057], ["O", 0.6669, 0.3852, 0.8289], ["O", 0.4197, 0.3065, 0.5839], ["Mg", 0.0687, 0.9964, 0.9338], ["O", 0.2297, 0.23, 0.7868], ["O", 0.5649, 0.5923, 0.8736], ["O", 0.0393, 0.7962, 0.5251], ["Ti", 0.7555, 0.0446, 0.6182], ["O", 0.7014, 0.6776, 0.6965], ["O", 0.2588, 0.9585, 0.7536], ["O", 0.2085, 0.6655, 0.8127], ["O", 0.6181, 0.6675, 0.7796], ["Mg", 0.652, 0.75, 0.6418], ["O", 0.8998, 0.8088, 0.717], ["Ti", 0.9041, 0.8251, 0.8979], ["Ti", 0.1188, 0.3722, 0.6073], ["O", 0.9533, 0.6243, 0.7758], ["O", 0.8046, 0.5641, 0.8461], ["O", 0.4526, 0.5, 0.5421], ["O", 0.6028, 0.1376, 0.8112], ["Mg", 0.8667, 0.855, 0.7751], ["O", 0.4412, 0.0391, 0.527], ["O", 0.132, 0.107, 0.9803], ["O", 0.4462, 0.1062, 0.6245], ["O", 0.5411, 0.679, 0.944], ["O", 0.077, 0.1111, 0.7357], ["O", 0.0823, 0.3577, 0.7285], ["O", 0.6256, 0.145, 0.973], ["Ti", 0.4873, 0.9671, 0.6371], ["O", 0.955, 0.8476, 0.9508], ["O", 0.8304, 0.2705, 0.5263], ["Ti", 0.9625, 0.872, 0.6618], ["Ti", 0.7445, 0.5148, 0.7046], ["O", 0.3793, 0.5002, 0.9427], ["O", 0.4299, 0.8804, 0.5965], ["Ti", 0.5716, 0.6796, 0.7258], ["O", 0.3897, 0.8849, 0.9754], ["O", 0.1889, 0.8931, 0.9453], ["O", 0.0066, 0.0356, 0.5378], ["O", 0.6331, 0.8645, 0.5149], ["O", 0.109, 0.6175, 0.4906], ["O", 0.7533, 0.7625, 0.9055], ["O", 0.3394, 0.3836, 0.4868], ["Ti", 0.4811, 0.4604, 0.6724], ["Mg", 0.3903, 0.3499, 0.9109], ["O", 0.4612, 0.3056, 0.7802], ["Ti", 0.1018, 0.3973, 0.8906], ["O", 0.2057, 0.2952, 0.6397], ["O", 0.362, 0.5103, 0.8608], ["Ti", 0.9032, 0.2716, 0.9255], ["O", 0.0147, 0.7122, 0.6613], ["O", 0.5026, 0.3056, 0.6742], ["Ti", 0.409, 0.9344, 0.7438], ["O", 0.5315, 0.4872, 0.6196], ["Mg", 0.1872, 0.4549, 0.6929], ["Ti", 0.9545, 0.9021, 0.5521], ["Ti", 0.2476, 0.5218, 0.8222], ["O", 0.6868, 0.4868, 0.5511], ["O", 0.83, 0.6947, 0.5301], ["O", 0.6663, 0.0839, 0.4922], ["Mg", 0.7722, 0.4231, 0.8773], ["Mg", 0.1371, 0.6698, 0.915], ["O", 0.2504, 0.2397, 0.5333], ["O", 0.7852, 0.4767, 0.7549], ["O", 0.5698, 0.2902, 0.5257], ["O", 0.6824, 0.122, 0.6655], ["O", 0.303, 0.2165, 0.713], ["O", 0.5864, 0.0654, 0.8929], ["O", 0.2242, 0.0285, 0.5669], ["Ti", 0.9463, 0.5477, 0.6324], ["O", 0.5003, 0.2663, 0.8742], ["Ti", 0.4219, 0.5973, 0.9036], ["O", 0.5713, 0.5201, 0.7156], ["O", 0.8378, 0.0745, 0.8228], ["O", 0.0481, 0.2503, 0.5722], ["Ti", 0.3777, 0.1862, 0.7678], ["Mg", 0.4739, 0.6223, 0.5927], ["O", 0.5423, 0.3275, 0.9451], ["Ti", 0.3219, 0.8599, 0.9255], ["O", 0.0162, 0.93, 0.8774], ["O", 0.527, 0.8247, 0.7329], ["O", 0.8057, 0.6199, 0.6195], ["O", 0.6383, 0.2857, 0.6026], ["O", 0.4617, 0.0729, 0.7401], ["O", 0.9965, 0.9502, 0.7772], ["O", 0.3112, 0.7108, 0.9083], ["O", 0.641, 0.0527, 0.5782], ["O", 0.617, 0.6984, 0.5835], ["O", 0.6374, 0.9026, 0.9561], ["O", 0.114, 0.5778, 0.7234], ["O", 0.2122, 0.4426, 0.5714], ["Ti", 0.1386, 0.1359, 0.5425], ["O", 0.1253, 0.1289, 0.4845], ["Ti", 0.713, 0.977, 0.5313], ["Mg", 0.9693, 0.4718, 0.7453], ["Mg", 0.3604, 0.2347, 0.6499], ["O", 0.903, 0.5467, 0.6926], ["O", 0.3363, 0.2423, 0.9564], ["Mg", 0.2101, 0.1615, 0.8436], ["O", 0.8142, 0.963, 0.8924], ["O", 0.0798, 0.9378, 0.6838], ["O", 0.2796, 0.5114, 0.768], ["O", 0.3846, 0.9457, 0.8847], ["O", 0.8737, 0.3289, 0.9774], ["O", 0.1907, 0.0891, 0.8999], ["Ti", 0.1635, 0.2325, 0.7356], ["Ti", 0.2021, 0.1992, 0.9359], ["O", 0.8622, 0.7857, 0.8299], ["O", 0.02, 0.6216, 0.5854], ["O", 0.1117, 0.7778, 0.7425], ["O", 0.7304, 0.3841, 0.6761], ["Ti", 0.2184, 0.6573, 0.7541], ["O", 0.8117, 0.9356, 0.5777], ["Ti", 0.9865, 0.6333, 0.53], ["O", 0.3399, 0.4815, 0.6759], ["O", 0.7143, 0.9235, 0.7663], ["Mg", 0.689, 0.5332, 0.8027], ["O", 0.1372, 0.6655, 0.9759], ["O", 0.601, 0.8872, 0.852], ["Ti", 0.6701, 0.9278, 0.9003], ["O", 0.3045, 0.8345, 0.519], ["O", 0.7981, 0.119, 0.7442], ["Ti", 0.8938, 0.2793, 0.5745], ["O", 0.7349, 0.5144, 0.9324], ["O", 0.0879, 0.4858, 0.6453], ["Ti", 0.3616, 0.7589, 0.6682], ["Ti", 0.612, 0.2112, 0.9196], ["Mg", 0.5942, 0.8268, 0.7946], ["O", 0.995, 0.6925, 0.8835], ["Ti", 0.1104, 0.9452, 0.7406], ["Mg", 0.5139, 0.1635, 0.5674], ["Ti", 0.9483, 0.0593, 0.8639], ["O", 0.9473, 0.4951, 0.5169], ["O", 0.9364, 0.3771, 0.8866], ["O", 0.2679, 0.7232, 0.6283], ["O", 0.629, 0.9141, 0.6516], ["O", 0.3895, 0.9127, 0.6789], ["O", 0.1521, 0.5058, 0.9217], ["O", 0.3756, 0.1135, 0.8228], ["Ti", 0.921, 0.6516, 0.8326], ["O", 0.3329, 0.7158, 0.723], ["O", 0.2267, 0.3018, 0.8853], ["Ti", 0.3461, 0.9437, 0.5526], ["O", 0.1127, 0.4595, 0.8374], ["O", 0.8429, 0.1628, 0.6058], ["O", 0.9174, 0.4147, 0.605], ["Ti", 0.5598, 0.2827, 0.8235], ["O", 0.0405, 0.1426, 0.8321], ["Mg", 0.1146, 0.7347, 0.612], ["Ti", 0.7241, 0.0674, 0.7874], ["Ti", 0.4749, 0.0088, 0.847], ["Ti", 0.3294, 0.3748, 0.5463], ["Ti", 0.7364, 0.6209, 0.5688], ["Ti", 0.9948, 0.6891, 0.7193], ["Ti", 0.6458, 0.2682, 0.6572], ["Mg", 0.9548, 0.1099, 0.7766], ["O", 0.9467, 0.1241, 0.9173], ["O", 0.8425, 0.9655, 0.6605], ["O", 0.751, 0.2669, 0.9054], ["O", 0.8519, 0.9224, 0.499], ["O", 0.4538, 0.9161, 0.7996], ["O", 0.4931, 0.69, 0.6574], ["Mg", 0.7246, 0.9912, 0.7033], ["O", 0.0693, 0.2923, 0.9412], ["Ti", 0.6633, 0.6389, 0.9121]]}, "definitions": "The barrier for holes is the channel's valence edge less the insulator's, and that for electrons is the insulator's conduction edge less the channel's. By our own rule, the glass's valence edge passes over one filled level for every 20 anions, which in oxides usually puts it 0.2 to 0.7 eV under the highest, and with nitrogen can put it further. Its conduction edge passes over up to as many empty levels that are spread over fewer than ten atoms.", "run_times": ["r²SCAN and HSE06 on the channel's crystal in our DFT code (8 atoms): 118 s on 16 vCPUs (AMD EPYC).", "melt, quench and vibrations of the glass with PET-MAD, 6 runs (108 atoms): 1,388 to 2,891 s each on 4 vCPUs (AMD EPYC, Intel Xeon).", "r²SCAN relaxation of the glass in our DFT code, 6 runs (108 atoms): 123 to 564 s each on 16 vCPUs (AMD EPYC).", "levels of the glass in our DFT code, once with HSE06 and twice with dielectric-dependent PBE0, 6 runs (108 atoms): 455 to 733 s each on 16 vCPUs (AMD EPYC, Intel Xeon).", "melt and quench of the insulator on the channel with PET-MAD, 10 runs (254 atoms): 602 to 1,450 s each on 16 vCPUs (AMD EPYC, Intel Xeon).", "r²SCAN relaxation of the stack in our DFT code, 10 runs (254 atoms): 423 to 854 s each on 16 vCPUs (AMD EPYC, Intel Xeon)."]}